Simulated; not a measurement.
{"formula": "SrTeO4", "space_group": "I4_1/a", "property": "band gap under pressure", "method": {"name": "r²SCAN, from cells of slightly less and more volume with the shape and atoms relaxed, at 0 K", "program": "dft", "known_error": "In our tests of r²SCAN on nine mostly stiff crystals without moments, the gap's dE/d ln V was on average 1.0 eV from the measured one and its dE/dP 7 meV per GPa, though a soft crystal's error per GPa can be many times that."}, "notes": ["The slopes leave out spin–orbit coupling, which can change them.", "The remaining notes are on the crystal's structure and ground state.", "The gap in r²SCAN is typically 20 to 30% too narrow, by our tests."], "values": {"gap_slope_with_pressure_meV_per_GPa": 19.9, "gap_slope_with_log_volume_eV": -1.46, "least_direct_gap_slope_with_log_volume_eV": -1.46, "hydrostatic_bulk_modulus_GPa": 73.3}, "structure": {"origin_choice": 2, "cell": {"a": 5.467, "c": 11.939}, "sites": [["Sr", "4a", 0, 0.25, 0.125], ["Te", "4b", 0, 0.25, 0.625], ["O", "16f", 0.1509, 0.0128, 0.7075]], "relaxed_in": "r²SCAN", "starting_structure": "a calculated one from the Open Quantum Materials Database"}, "ground_state": {"method": "r²SCAN", "program": "dft", "energy_above_hull_meV_per_atom": 48, "band_gap_eV": 3.14, "band_gap_with_spin_orbit_eV": 3.15, "magnetic_order": "none"}, "notes_on_the_results": {"notes": ["With 2% less and more volume (steps of 0.02 in ln V), and the shape and atoms relaxed, the pressure changes by +1.55 and −1.38 GPa, which is a bulk modulus of 73.3 GPa. Each 1% of volume changes a by 0.27% and c by 0.46%.", "The r²SCAN gap changes by +30 meV when squeezed and by −28 meV when stretched, so dE/d ln V is −1.46 eV and dE/dP is 19.9 meV per GPa.", "The gap stays direct, so the least direct gap has nearly the same slope.", "The remaining notes are on the crystal's structure and ground state.", "The crystal lies 48 meV per atom above another structure of this formula, a measured one (COD 2020520) in space group Pbcn."]}, "run_times": {"this_property": ["r²SCAN relaxation in a fixed cell, 5 runs (12 atoms, 200 k-points): from 4 s (1 step) to 11 s (3 steps) on 16 vCPUs, summing to 34 s.", "r²SCAN single point with band energies, 3 runs (12 atoms, 75 k-points, bands at 24 k-points): 15 s each on 4 vCPUs (Intel Xeon), summing to 45 s.", "Together these used 12 vCPU-minutes."]}}